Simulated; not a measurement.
{"formula": "FeNiAl2", "space_group": "P4/mmm", "property": "surface energy and work function", "of": {"face": "(1 1 0)", "terminations": ["2 Al, with FeNi at 1.43 Å beneath it as cut", "FeNi, with 2 Al at 1.43 Å beneath it as cut"]}, "method": {"name": "r²SCAN on a slab", "program": "dft", "known_error": "In our r²SCAN tests on four faces of Fe and Ni, work functions were 0.25 to 1.0 eV too low, and Fe's mean surface energy matched measurement; other magnets' are untested."}, "notes": ["The slab was started in the crystal's magnetic order, and no other was tried at the face.", "The surface stress is rough: in our test on one face of a metal, it went from 0.8 to 1.9 N/m with the mesh and the thickness.", "The moments are sizes, for each element's outermost atoms, however deep those lie. Each is within a sphere whose radius is about 0.4 of its atom's shortest bond, so a change in that bond at the face changes the value by that alone.", "The cut breaks 24.1 Fe–Al (2.49 Å), 24.1 Ni–Al (2.49 Å), 12.1 Al–Al (2.87 Å) and 12.1 Fe–Ni (2.87 Å) bonds per nm², for the two new faces together.", "The slab's two sides differ, so its energy and stress are their means, and any pair of numbers is in the order of the terminations.", "The slab is bare and stoichiometric. A learned potential (PET-OMat) chose its cut and starting positions, from which r²SCAN relaxed it, with its middle held. A reconstruction may have been missed, and no other thickness was tried.", "The remaining notes are on the crystal's structure and ground state.", "r²SCAN puts the magnetic metals Cr, Fe and Co too low in energy beside many of their compounds, so one that has been made can seem unstable, most of all where that element is among its competing phases.", "r²SCAN can give a metal moments that are too large, or that the real one lacks, and can choose the wrong order."], "values": {"mean_surface_energy_J_per_m2": 2.53, "work_function_eV": [3.49, 4.23], "mean_tensile_surface_stress_averaged_over_directions_N_per_m": 2.0, "outer_atoms_move_out_from_slab_middle_A": [{"Al": -0.1}, {"Fe": 0.24, "Ni": -0.09}], "moment_within_spheres_of_topmost_atoms_μB": [{"Fe": 1.53}, {"Fe": 3.13}], "their_moment_within_spheres_in_the_crystal_μB": [{"Fe": 1.75}, {"Fe": 1.75}]}, "structure": {"cell": {"a": 4.057, "c": 2.89}, "sites": [["Fe", "1a", 0, 0, 0], ["Ni", "1c", 0.5, 0.5, 0], ["Al", "2e", 0, 0.5, 0.5]], "relaxed_in": "r²SCAN", "starting_structure": "a calculated one from the Open Quantum Materials Database", "slab": {"atoms": 32, "thickness_A": 11.5, "surface_cell": {"a": 5.74, "b": 5.78, "gamma": 90.0}}}, "ground_state": {"method": "r²SCAN", "program": "dft", "energy_above_hull_meV_per_atom": 14, "magnetic_order": "antiferromagnetic"}, "notes_on_the_results": {"notes": ["Another cut of this face gives 2.59 J/m²."]}, "run_times": {"this_property": ["The learned potential PET-OMat, first guess at the structure, which DFT may not use (8 atoms): 7 s on 4 vCPUs (Intel Xeon).", "The learned potential PET-OMat, screening and relaxations of candidate slabs, 4 runs (at most 96 atoms): from 16 s (1 face) to 98 s (13 faces) on 16 vCPUs (AMD EPYC), summing to 3.0 min.", "r²SCAN relaxation in a fixed cell, 5 runs (spin-polarised, cell with vacuum): from 46 s (32 atoms, 49 k-points, 5 steps) to 2.6 min (24 atoms, 64 k-points, 9 steps) on 16 vCPUs, summing to 6.9 min.", "r²SCAN single point, 8 runs (spin-polarised): from 19 s (8 atoms, 2,300 k-points) to 2.9 min (32 atoms, 100 k-points, cell with vacuum) on 16 vCPUs, summing to 12 min.", "Together these used 5.7 vCPU-hours.", "These runs were for 5 cuts of its faces together."]}}